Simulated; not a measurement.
{"formula": "Ba2MgB2S6", "space_group": "R-3m", "property": "orbital make-up of the electronic states", "method": {"name": "r²SCAN, with Löwdin's projections of the states", "program": "our DFT code", "known_error": "In our tests on 61 crystals, our DFT code and VASP agreed within 0.05 eV on a centre and 1 point on a share nine times in ten, but another choice of orbitals often changes a share by 10 to 60% of itself, and typically moves a centre by 0.1 eV, or by 0.3 for an early metal's d and 0.7 for a metal's p."}, "notes": ["Our DFT code projects the states on free atoms' orbitals, made orthogonal by Löwdin's method, and our own script averages over energy, so counts and shares are approximate.", "A shell's centre is the mean energy of the middle 80% of its filled states, over all its element's atoms, and its marks are the means around their 10% and 90% points. Its count includes its share of the bonds, so a formally empty shell has one too.", "Energies are from the valence-band top, and states are counted down to −17 eV. A shell may have gaps between its marks, so its centre is a mean and needn't be a level. Weight in a distant band can pull a mark far out, and the centre too.", "The shares of the highest filled and the lowest empty state are means over any states that are degenerate with them. Those within 0.3 eV can differ, since a flatter band nearby can outweigh that state.", "The rest of the states lies in shells that aren't named, such as most elements' outer s, or in no orbital, as between the atoms. At the lowest empty state it is so large that the named shells are a poor description. Most metals' empty p shells aren't projected on, so their neighbours' counts and shares take in part of that weight.", "The empty d shell of Ba is projected on for the shares, and not for the counts.", "The d shell of Ba is wide enough to take in part of the neighbours' states, so its weight in the filled states can be too high.", "These states are calculated without spin–orbit coupling, which would split Ba 5p."], "structure": {"cell": {"a": 6.543, "c": 20.086}, "sites": [["Ba", "6c", 0, 0, 0.2274], ["Mg", "3a", 0, 0, 0], ["B", "6c", 0, 0, 0.4139], ["S", "18h", 0.1603, 0.8397, 0.5828]], "relaxed_in": "r²SCAN", "starting_structure": "a calculated one from the Open Quantum Materials Database"}, "values": {"filled_shells": {"Ba 5p": {"electrons_per_atom": 6.0, "centre_eV": -12.74, "lower_mark_eV": -13.4, "upper_mark_eV": -12.2}, "B 2p": {"electrons_per_atom": 2.3, "centre_eV": null, "lower_mark_eV": null, "upper_mark_eV": -2.9}, "S 3p": {"electrons_per_atom": 4.9, "centre_eV": -2.64, "lower_mark_eV": -5.8, "upper_mark_eV": -1.0}}, "shares_within_0.3_eV_of_the_valence_band_top_percent": {"S 3p": 96, "Ba 5d": 2, "the rest": 2}, "shares_within_0.3_eV_of_the_conduction_band_bottom_percent": {"B 2p": 47, "S 3p": 11, "Ba 5d": 3, "the rest": 39}, "shares_of_the_highest_filled_state_percent": {"S 3p": 99, "the rest": 1}, "shares_of_the_lowest_empty_state_percent": {"B 2p": 47, "S 3p": 9, "Ba 5d": 2, "the rest": 42}}, "ground_state": {"method": "r²SCAN", "program": "our DFT code", "energy_above_hull_meV_per_atom": 73, "magnetic_order": "none"}, "notes_on_the_results": {"notes": ["Part of B 2p lies far down, among the s bands, which pull its lower mark down to −13.1 eV, and can pull its centre too, which comes out at −6.92 eV, so neither is given as a value.", "The highest energy at which Ba 5p holds most of the states is −12.59 eV, with no empty range between that and the next filled states.", "The remaining notes are on the crystal's structure and ground state.", "At its size, the gap in r²SCAN is typically 20 to 40% too narrow, by our tests, and can be under half the real one."]}, "run_times": {"this_property": ["Our DFT code, r²SCAN single point with density of states, 2 runs (11 atoms, 5×5×5 k-mesh, 10×10×10 k-mesh for the density of states): 10 to 14 s each on 16 vCPUs (AMD EPYC).", "Of these, the runs added for the analysis of the shells (methods run: r²SCAN) used 2.7 vCPU-minutes.", "Of these, the runs added for the analysis of the band edges (methods run: r²SCAN) used 3.7 vCPU-minutes.", "A calculation may also rest on runs that weren't added for it."]}}